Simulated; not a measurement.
{"formula": "CsBiF4", "space_group": "Cmcm", "property": "electric field gradients and quadrupole couplings", "method": {"name": "r²SCAN", "program": "dft", "known_error": "In our tests on 74 crystals, 83 quadrupole couplings of various elements lay typically 10% from the measured ones, and within 25% four times in five, though small ones can be far off."}, "notes": ["The gradients are for atoms at rest. Vzz is the tensor's principal value of largest size. A coupling is the size of eQVzz/h, for the isotope's tabulated quadrupole moment Q (Stone, IAEA, INDC(NDS)-0833, 2021, and for Bi arXiv:2503.19488). A site's number counts its element's sites in the structure's order. The gradients are calculated with harder PAW data than usual, which can change the gradients at elements other than Bi by about a tenth.", "Spin–orbit coupling is left out, which can move the gradients at and beside Bi. In our tests it moved some heavy elements' by next to nothing, and Bi's in Bi₂Se₃ by over half.", "The remaining notes are on the crystal's structure and ground state.", "Without spin–orbit coupling, the gap in r²SCAN of a compound of Pb, Bi or Po can be far wider than the real one, as it is in PbTe and Bi₂Te₃.", "With spin–orbit coupling a gap in r²SCAN is usually too narrow, so it needn't be nearer the real one than the gap without."], "values": {"sites": {"Cs": {"Vzz_1e21_V_per_m2": 6.31, "asymmetry": 0.29, "isotope": "133Cs", "quadrupole_coupling_size_MHz": 0.524, "highest_NQR_line_MHz": 0.111}, "Bi": {"Vzz_1e21_V_per_m2": 23.0, "asymmetry": 0.52, "Vzz_axis": "along a (towards a neighbouring F)", "isotope": "209Bi", "quadrupole_coupling_size_MHz": 234, "highest_NQR_line_MHz": 38.2}, "F1": {"Vzz_1e21_V_per_m2": 5.85, "asymmetry": 0.09}, "F2": {"Vzz_1e21_V_per_m2": 8.95, "asymmetry": 0.06}, "F3": {"Vzz_1e21_V_per_m2": 6.53, "asymmetry": 0.01}}}, "structure": {"cell": {"a": 4.571, "b": 17.946, "c": 6.974}, "sites": [["Cs", "4c", 0, 0.3232, 0.25], ["Bi", "4c", 0, 0.0874, 0.25], ["F", "4a", 0, 0, 0], ["F", "4c", 0, 0.599, 0.25], ["F", "8f", 0, 0.1749, 0.0361]], "relaxed_in": "r²SCAN", "starting_structure": "a calculated one from the Alexandria database"}, "ground_state": {"method": "r²SCAN", "program": "dft", "energy_above_hull_meV_per_atom": 43, "magnetic_order": "none"}, "notes_on_the_results": {"notes": ["By Löwdin's projections, Bi's p orbital along the axis of Vzz holds 0.40 electrons, and the two across it 0.43 each on average. These counts move charge from anions to cations, so they compare only between sites with like neighbours, and to about 0.03 electron. In our tests an imbalance of under 0.2 electron followed the gradient poorly.", "The remaining notes are on the crystal's structure and ground state.", "The crystal lies 43 meV per atom above another structure of this formula, one built by analogy with a form of TlSbF₄, in space group P2_1/c."]}, "run_times": {"this_property": ["r²SCAN single point with electric field gradients (12 atoms, 160 k-points, 800 eV cutoff): 67 s on 4 vCPUs (Intel Xeon).", "r²SCAN single point (12 atoms, 160 k-points): 27 s on 4 vCPUs (Intel Xeon).", "Together these used 6.3 vCPU-minutes."]}}